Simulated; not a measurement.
{"formula": "HoNiSn", "space_group": "Pnma", "property": "Bader charges", "method": {"name": "r²SCAN, with Bader's analysis of the density", "program": "our DFT code", "known_error": "In our tests on ten compounds of lanthanides with 4f in the core, our DFT code's charge on the lanthanide was 0.03 to 0.08 e higher than VASP's, and no other element's differed by more."}, "notes": ["A Bader charge is not an oxidation state: in a salt it's usually smaller, and in an alloy it also counts how the atoms share the space.", "Our own script averages the atoms' charges, and gives any maximum of the density on a bond between two like atoms of a non-metal or metalloid to those atoms.", "Electrons between the atoms, as in an electride, count as an atom's unless the density has a maximum there.", "The values leave out spin–orbit coupling.", "The remaining notes are on the crystal's structure and ground state.", "Ho is calculated as trivalent, with its 4f electrons held in the core, so their moment and levels are left out. Its PAW file is pslibrary's, regenerated with an added f projector that was set by agreement with VASP.", "The ground state's values with spin–orbit coupling are our DFT code's without it, plus the changes that VASP finds in r²SCAN, since our DFT code can't add it with our PAW files that hold 4f electrons in the core."], "structure": {"cell": {"a": 7.07, "b": 4.437, "c": 7.599}, "sites": [["Ho", "4c", 0.0138, 0.25, 0.203], ["Ni", "4c", 0.2999, 0.25, 0.9158], ["Sn", "4c", 0.1904, 0.25, 0.5872]], "relaxed_in": "r²SCAN", "starting_structure": "a calculated one from the Materials Project"}, "values": {"mean_charges_e": {"Ho": 1.54, "Ni": -0.85, "Sn": -0.69}, "mean_basin_volumes_Å3": {"Ho": 16.7, "Ni": 18.1, "Sn": 24.8}}, "ground_state": {"method": "r²SCAN", "program": "our DFT code", "energy_above_hull_meV_per_atom": 0, "magnetic_order_without_4f_moments": "none"}, "run_times": {"this_property": ["Our DFT code, r²SCAN single point with Bader charges (12 atoms, 400 k-points): 19 s on 16 vCPUs (AMD EPYC)."]}}